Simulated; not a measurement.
{"formula": "LiMgPtGe", "space_group": "F-43m", "property": "plasma frequency and Fermi velocity", "method": {"name": "r²SCAN", "program": "The DFT code and BoltzTraP2 26.3.1", "known_error": "In our tests on 28 metals, its plasma frequencies missed the measured ones by 13% in the median and were mostly too high, most of all in the magnets Fe and FeSn, at 1.7 and 2.6 times the measured."}, "notes": ["BoltzTraP2 interpolated the bands from 120 irreducible k-points. The sums over the Fermi surface are at 300 K, without spin–orbit coupling. The plasma frequency is Drude's, unscreened. All electrons are taken to have one mean free path λ, which isn't calculated. Correlations that make electrons heavier are left out."], "values": {"plasma_frequency_eV": 6.51, "rms_fermi_velocity_1e5_m_per_s": 9.26, "resistivity_times_mean_free_path_1e-16_ohm_m2": 11.1}, "structure": {"cell": {"a": 6.196}, "sites": [["Li", "4a", 0, 0, 0], ["Mg", "4c", 0.25, 0.25, 0.25], ["Pt", "4b", 0.5, 0.5, 0.5], ["Ge", "4d", 0.75, 0.75, 0.75]], "relaxed_in": "r²SCAN", "starting_structure": "a calculated one from the Open Quantum Materials Database"}, "ground_state": {"method": "r²SCAN", "program": "dft", "energy_above_hull_meV_per_atom": 0, "magnetic_order": "none"}, "notes_on_the_results": {"notes": ["On their own k-mesh, these sums have 0.28 states per eV and atom at the Fermi level."]}, "run_times": {"this_property": ["r²SCAN single point with band energies, 3 runs (4 atoms, 9×9×9 k-mesh): from 8 s (bands at 56 k-points) to 19 s (bands at 320 k-points) on 4 vCPUs (Intel Xeon), summing to 37 s.", "BoltzTraP2, band interpolation and Boltzmann transport, 2 runs (4 atoms, 3 bands): 11 s (120 irreducible k-points) and 12 s (56 irreducible k-points) on 4 vCPUs (AMD EPYC).", "Together these used 4.0 vCPU-minutes."]}}